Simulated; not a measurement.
{"formula": "Ce2ThSi6", "space_group": "P6/mmm", "property": "plasma frequency and Fermi velocity", "method": {"name": "r²SCAN", "program": "The DFT code and BoltzTraP2 26.3.1", "known_error": "In our tests on 28 metals, its plasma frequencies missed the measured ones by 13% in the median and were mostly too high, most of all in the magnets Fe and FeSn, at 1.7 and 2.6 times the measured."}, "notes": ["BoltzTraP2 interpolated the bands from 4752 irreducible k-points. The sums over the Fermi surface are at 300 K, without spin–orbit coupling, averaged over magnetic domains. The plasma frequency is Drude's, unscreened. All electrons are taken to have one mean free path λ, which isn't calculated. Correlations that make electrons heavier are left out.", "These are the figures of the magnetic order that is given, and can change much with that order.", "Where Ce's 4f states lie at the Fermi level, their correlation can make the real velocity and plasma frequency far lower.", "The remaining notes are on the crystal's structure and ground state.", "r²SCAN leaves the 4f electron of trivalent Ce at the Fermi level, which can make an insulator a metal. A partly filled 4f shell has several states in r²SCAN, and a calculation can end in one that is up to 0.1 eV per atom above the lowest."], "caution": "The crystal's structure or ground state is in some doubt; see the notes after the results.", "values": {"plasma_frequency_eV": 3.24, "rms_fermi_velocity_1e5_m_per_s": 3.65, "resistivity_times_mean_free_path_1e-16_ohm_m2": 19.1, "lowest_plasma_frequency_eV": 2.51, "highest_plasma_frequency_eV": 3.54, "resistivity_times_mean_free_path_along_best_axis_1e-16_ohm_m2": 16.3, "resistivity_times_mean_free_path_along_worst_axis_1e-16_ohm_m2": 28.6}, "structure": {"cell": {"a": 7.074, "c": 4.191}, "sites": [["Ce", "2c", "1/3", "2/3", 0], ["Th", "1a", 0, 0, 0], ["Si", "6k", 0.3338, 0, 0.5]], "relaxed_in": "r²SCAN", "starting_structure": "a calculated one from the Alexandria database"}, "ground_state": {"method": "r²SCAN", "program": "dft", "energy_above_hull_meV_per_atom": 4, "magnetic_order": "antiferromagnetic"}, "notes_on_the_results": {"notes": ["The plasma frequency is 3.54 eV in the ab plane and 2.51 along c, with a root mean square of 3.24. On their own k-mesh, these sums have 0.61 states per eV and atom at the Fermi level.", "The resistivity times λ is 16.3 × 10⁻¹⁶ Ω m² in the ab plane and 28.6 along c, with a harmonic mean of 19.1.", "The remaining notes are on the crystal's structure and ground state.", "Only some starts reach its moments, and DFT often gives such a metal moments that the real one lacks, so this one's may not be real.", "In its magnetic order, a distortion strains the crystal by up to 0.5%, which is averaged out in the structure that is given."]}, "run_times": {"this_property": ["r²SCAN single point with band energies, 21 runs (18 atoms, 288 k-points, spin-polarised): from 48 s (bands at 594 k-points) to 4.0 min (bands at 320 k-points) on 16 vCPUs, summing to 33 min.", "BoltzTraP2, band interpolation and Boltzmann transport, 5 runs (18 atoms, 28 bands): from 5 s (48 irreducible k-points) to 22 s (1,782 irreducible k-points) on 4 vCPUs (Intel Xeon), summing to 50 s.", "BoltzTraP2, band interpolation and Boltzmann transport (18 atoms, 28 bands, 4,752 irreducible k-points): 94 s on 32 vCPUs (AMD EPYC).", "Together these used 9.8 vCPU-hours."]}}